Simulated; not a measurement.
{"material": "amorphous Al₂O₃", "defect": "interstitial Ni", "method": "These results are calculated by density functional theory, in the hybrid HSE06 unless a key names another functional. The film is modelled by 6 periodic cells, with no surface, which were chosen from 8 for a low energy and a wide gap. First the learned potential PET-MAD-S 1.6 quenched them from the melt at about 60 K/ps, with springs to keep hot anions from pairing. r²SCAN then aged each by keeping whichever of over 100 local disturbances lowered it, and r²SCAN+rVV10 relaxed it to zero stress. Plain r²SCAN then relaxed its atoms once more. Each site is a random hollow of a cell. The film only relaxes about the defect, and isn't melted or annealed with it, so an impurity that was there during growth may be bonded otherwise. The search can move the defect by a bond or more, and to another place at each charge. Our plane-wave PAW DFT code relaxed each charge at fixed volume and spin, first in r²SCAN (500 eV) from distorted starts and from the neighbouring charges' structures, and then in HSE06 (450 eV) from the best of those, at the k-point (¼, ¼, ¼), with Γ too for the band edges. Spin–orbit coupling and zero-point motion are left out. Charged cells have Kumagai and Oba's correction, and vertical levels that of Gake et al., both in our own code, with the film's dielectric constants from perturbation theory in r²SCAN, at Γ in one to three of its cells.", "known_error": "In our tests, mostly on vacancies, H and main-group guests in oxides and nitrides, a site's thermodynamic level in HSE06 moved by 0.05 eV in VASP at the same structures (root mean square), by 0.2 in a cell four times as large, and by 0.2 with 60% more starts, which moved a mean of six sites by 0.1. Most hardly moved, and a few by 1 eV or more. Those starts moved HSE06's vertical levels by 0.4 eV, and formation energies in both HSE06 and r²SCAN by 0.2, apart from two sites in Si₃N₄. Where we compared them, HSE06's gaps of such cells lay from about 1.5 eV under measured ones (SiO₂ and AlN) to about 1 over (Nb₂O₅), so whether a level near an edge is in a real film's gap isn't settled.", "check_against_measurements": "In HSE06, eleven vertical levels in amorphous oxides were 0.9 eV from measured absorption, photoemission and detrapping energies (root mean square), which misses our bar of 0.6, though an absorption also has the attraction that these leave out. The error in a change was 1.2 eV, against 2.1 for predicting none. HSE06's thermodynamic levels in two silicate glasses failed against redox potentials in melts: under 80% of pairs were in order, and changes were worse than predicting none. A melt compensates each charge and these cells don't, and the errors follow the defect's charge, by about 1 eV for each unit.", "definitions": "A level is the Fermi level at which two relaxed charges are equal in energy, whatever barrier lies between them. A vertical level keeps the atoms of its first charge, and has no attraction between electron and hole. Each method's edges are its own highest filled and lowest empty levels of the same cell with nothing added. They can be tail states, and they and the film's own traps can lie on the miscoordinated atoms that a fast quench leaves. U is the level at which a charge gains an electron less that at which it loses one. It is given only at sites where every carrier is on or beside the defect, and the spin on the Ni changes in both steps with no bond between anions made or broken, so its mean needn't be the difference of the mean levels. A carrier counts as spread if under about half of it lies in a sphere of 15 atoms' volume. So small a cell can't hold a shallow, hydrogen-like state. A state with no unpaired electron is spin-restricted. Each method has its own state of each charge, which is the lowest that it found, except that one with a spread carrier has to be 0.7 eV lower to count, and one with a carrier trapped elsewhere 0.5 eV. Charges that weren't tried can be lower, as the film itself can trap further carriers. A bond is any contact within 0.45 Å of the covalent radii's sum that no third atom bridges at over 80°. Formation energies have the Fermi level at the method's own valence edge, and exchange atoms with fcc Ni. They leave out what the glass itself gained, where undoing the defect shows a gain. If the Ni held all the change, its formal valence would be the charge.", "charges_tried": ["+3", "+2", "+1", "0"], "charges_left_out_as_too_large_for_the_cell": ["+4"], "sites": 6, "levels": [{"charges": "+3/+2", "above_valence_edge_in_hse06_ev": {"mean": -0.06, "standard_deviation": 0.29, "sites": 6}, "below_conduction_edge_in_hse06_ev": {"mean": 5.52, "standard_deviation": 0.3, "sites": 6}, "above_valence_edge_by_site_in_hse06_ev": [0.08, -0.35, 0.31, -0.2, -0.38, 0.17], "above_valence_edge_where_all_carriers_are_on_or_beside_the_defect_in_hse06_ev": {"mean": -0.09, "standard_deviation": 0.31, "sites": 5}, "above_valence_edge_in_r2scan_ev": {"mean": -0.56, "standard_deviation": 0.4, "sites": 6}, "notes_on_hse06": ["At 3 of the 6 sites it lies below the valence edge, so charge +3 is at best metastable.", "At 1 of the 6 sites a carrier lies mainly on the film's atoms beyond the defect's first neighbours at charge +3, in a trap that the film has anyway or that the defect made."]}, {"charges": "+2/+1", "above_valence_edge_in_hse06_ev": {"mean": 2.62, "standard_deviation": 0.32, "sites": 6}, "below_conduction_edge_in_hse06_ev": {"mean": 2.85, "standard_deviation": 0.24, "sites": 6}, "above_valence_edge_by_site_in_hse06_ev": [2.91, 2.43, 3.1, 2.57, 2.35, 2.34], "above_valence_edge_in_r2scan_ev": {"mean": 1.72, "standard_deviation": 0.31, "sites": 6}}, {"charges": "+1/0", "above_valence_edge_in_hse06_ev": {"mean": 4.34, "standard_deviation": 0.28, "sites": 6}, "below_conduction_edge_in_hse06_ev": {"mean": 1.12, "standard_deviation": 0.23, "sites": 6}, "above_valence_edge_by_site_in_hse06_ev": [4.74, 4.24, 4.15, 4.63, 4.02, 4.26], "above_valence_edge_in_r2scan_ev": {"mean": 3.08, "standard_deviation": 0.27, "sites": 6}}], "vertical_levels": [{"from_charge": "+3", "to_charge": "+2", "above_valence_edge_in_hse06_ev": {"mean": 1.4, "standard_deviation": 0.35, "sites": 5}, "below_conduction_edge_in_hse06_ev": {"mean": 4.02, "standard_deviation": 0.36, "sites": 5}, "above_valence_edge_by_site_in_hse06_ev": [null, 1.33, 1.67, 1.37, 0.87, 1.77], "notes_on_hse06": ["At 1 of the 6 sites there is no value, as a carrier lay away from the defect, the orbital nearest the gap wasn't the defect's, the changed state wasn't found on it, or a calculation failed. The mean leaves such sites out."]}, {"from_charge": "+2", "to_charge": "+1", "above_valence_edge_in_hse06_ev": {"mean": 4.06, "standard_deviation": 0.34, "sites": 6}, "below_conduction_edge_in_hse06_ev": {"mean": 1.4, "standard_deviation": 0.28, "sites": 6}, "above_valence_edge_by_site_in_hse06_ev": [4.28, 3.81, 4.63, 4.04, 3.91, 3.73]}, {"from_charge": "+1", "to_charge": "+2", "above_valence_edge_in_hse06_ev": {"mean": 0.87, "standard_deviation": 0.21, "sites": 6}, "below_conduction_edge_in_hse06_ev": {"mean": 4.59, "standard_deviation": 0.31, "sites": 6}, "above_valence_edge_by_site_in_hse06_ev": [0.87, 0.47, 0.91, 1.03, 0.95, 1.0]}, {"from_charge": "0", "to_charge": "+1", "above_valence_edge_in_hse06_ev": {"mean": 2.52, "standard_deviation": 0.29, "sites": 6}, "below_conduction_edge_in_hse06_ev": {"mean": 2.94, "standard_deviation": 0.21, "sites": 6}, "above_valence_edge_by_site_in_hse06_ev": [2.94, 2.73, 2.56, 2.14, 2.27, 2.5]}], "u_by_charge_in_hse06_ev": {"+2": {"mean": 2.65, "standard_deviation": 0.27, "sites": 5}, "+1": {"mean": 1.72, "standard_deviation": 0.35, "sites": 6}}, "states_in_hse06": [{"charge": "+3", "sites_by_where_its_carriers_lie": {"on or beside the defect": 5, "some trapped elsewhere in the film": 1}, "sites_where_it_is_the_lowest_of_the_charges_tried_somewhere_in_the_gap": 3, "sites_by_unpaired_electrons": {"1": 6}, "sites_by_element_with_most_spin": {"Ni": 6}, "the_guests_spin_and_bonds_are_of": "the 5 of these sites with no carrier elsewhere", "spin_on_the_added_Ni_where_the_state_has_unpaired_electrons": {"mean": 0.98, "standard_deviation": 0.05, "sites": 5}, "bonds_of_the_added_Ni": {"O": {"mean_number": 4.4, "mean_length_angstrom": 1.87}}, "formation_energy_in_r2scan_ev": {"mean": -1.08, "standard_deviation": 0.67, "sites": 6}}, {"charge": "+2", "sites_by_where_its_carriers_lie": {"on or beside the defect": 6}, "sites_where_it_is_the_lowest_of_the_charges_tried_somewhere_in_the_gap": 6, "sites_by_unpaired_electrons": {"2": 6}, "sites_by_element_with_most_spin": {"Ni": 6}, "spin_on_the_added_Ni_where_the_state_has_unpaired_electrons": {"mean": 1.74, "standard_deviation": 0.01, "sites": 6}, "bonds_of_the_added_Ni": {"O": {"mean_number": 4.3, "mean_length_angstrom": 2.01}}, "formation_energy_in_r2scan_ev": {"mean": -1.64, "standard_deviation": 0.78, "sites": 6}}, {"charge": "+1", "sites_by_where_its_carriers_lie": {"on or beside the defect": 6}, "sites_where_it_is_the_lowest_of_the_charges_tried_somewhere_in_the_gap": 6, "sites_by_unpaired_electrons": {"1": 6}, "sites_by_element_with_most_spin": {"Ni": 6}, "spin_on_the_added_Ni_where_the_state_has_unpaired_electrons": {"mean": 0.95, "standard_deviation": 0.02, "sites": 6}, "bonds_of_the_added_Ni": {"O": {"mean_number": 3.5, "mean_length_angstrom": 2.06}, "Al": {"mean_number": 0.2, "mean_length_angstrom": 2.52}}, "formation_energy_in_r2scan_ev": {"mean": 0.08, "standard_deviation": 0.66, "sites": 6}}, {"charge": "0", "sites_by_where_its_carriers_lie": {"on or beside the defect": 6}, "sites_where_it_is_the_lowest_of_the_charges_tried_somewhere_in_the_gap": 6, "sites_by_unpaired_electrons": {"0": 6}, "bonds_of_the_added_Ni": {"O": {"mean_number": 2.2, "mean_length_angstrom": 1.92}, "Al": {"mean_number": 1.3, "mean_length_angstrom": 2.43}}, "formation_energy_in_r2scan_ev": {"mean": 3.16, "standard_deviation": 0.54, "sites": 6}}], "film": {"cells": 6, "atoms_in_a_cell": {"Al": 44, "O": 66}, "atoms_of_all_its_cells_by_number_of_bonds_in_r2scan": {"Al": {"4": 123, "5": 122, "6": 19}, "O": {"2": 13, "3": 342, "4": 41}}, "density_in_r2scan_rvv10_g_per_cm3": 3.18, "static_dielectric_constant_in_r2scan": 7.95, "electronic_dielectric_constant_in_r2scan": 2.79, "gap_in_hse06_ev": 5.46, "gap_in_r2scan_ev": 4.36, "cells_found_to_trap_one_hole_stably_with_nothing_added_in_hse06": "6 of 6", "level_of_that_hole_above_valence_edge_in_hse06_ev": {"mean": 0.62, "standard_deviation": 0.25, "sites": 6}, "cells_found_to_trap_one_electron_stably_with_nothing_added_in_hse06": "0 of 6"}, "run_times": ["a batch of r²SCAN relaxations in our DFT code, 165 runs (110 to 111 atoms): 11 to 767 s each on 16 vCPUs (AMD EPYC, Intel Xeon).", "a batch of r²SCAN single points in our DFT code, 6 runs (110 atoms): 9 to 12 s each on 16 vCPUs (AMD EPYC).", "a batch of HSE06 relaxations in our DFT code, 39 runs (110 to 111 atoms): 43 to 1,005 s each on 16 vCPUs (AMD EPYC).", "a batch of HSE06 single points in our DFT code, 12 runs (110 to 111 atoms): 19 to 825 s each on 16 vCPUs (AMD EPYC)."]}